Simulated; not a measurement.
{"formula": "Ba2HfTiS6", "space_group": "R-3m", "property": "effective masses", "method": {"name": "r²SCAN without spin–orbit coupling or phonons, as the bare bands' conductivity masses, averaged over each edge's carriers at 300 K", "program": "The DFT code and BoltzTraP2 26.3.1"}, "notes": ["A carrier's mass is the harmonic mean over directions.", "The distance to the next band is the least at one k-point, among the states within 0.1 eV of the edge.", "A density-of-states mass gives the effective density of states at 300 K, and can lie under the conductivity mass where a band isn't parabolic."], "caution": "Some of these results are doubtful; see the notes after them.", "structure": {"cell": {"a": 6.917, "c": 34.956}, "sites": [["Ba", "6c", 0, 0, 0.1266], ["Ba", "6c", 0, 0, 0.2915], ["Hf", "6c", 0, 0, 0.4128], ["Ti", "3a", 0, 0, 0], ["Ti", "3b", 0, 0, 0.5], ["S", "18h", 0.1625, 0.8375, 0.0399], ["S", "18h", 0.1643, 0.8357, 0.4585]], "relaxed_in": "r²SCAN", "starting_structure": "a calculated one from the Alexandria database"}, "values": {"electron_mass_mₑ": 0.31, "electron_masses_by_direction_mₑ": {"in the ab plane": 0.34, "along c": 0.26}, "electron_density_of_states_mass_mₑ": 0.28, "effective_density_of_conduction_states_at_300_K_per_cm3": 3.7e+18, "conduction_bottom_at": "Γ", "distance_to_the_next_conduction_band_eV": 0.46, "hole_mass_mₑ": 0.76, "hole_masses_by_direction_mₑ": {"in the ab plane": 0.62, "along c": 1.4}, "hole_density_of_states_mass_mₑ": 0.77, "effective_density_of_valence_states_at_300_K_per_cm3": 1.7e+19, "valence_top_at": "Γ", "distance_to_the_next_valence_band_eV": 0.09}, "ground_state": {"method": "r²SCAN", "program": "dft", "energy_above_hull_meV_per_atom": 36, "magnetic_order": "none"}, "notes_on_the_results": {"notes": ["The gap of these bands, 0.21 eV, is well under HSE06's with spin–orbit coupling, 0.71, so a light band's mass is probably too light.", "The remaining notes are on the crystal's structure and ground state.", "In r²SCAN, a gap as narrow as this crystal's is often half the real one, or less."], "on_the_method": {"known_error": "These bands' gap is far from HSE06's, which our tests don't cover, and a light band's mass can then be off by a factor of two or more."}}, "run_times": {"this_property": ["r²SCAN single point with band energies, 6 runs (20 atoms, 49 k-points): from 7 s (bands at 16 k-points) to 45 s (bands at 320 k-points) on 16 vCPUs (AMD EPYC), summing to 2.3 min.", "BoltzTraP2, band interpolation and Boltzmann transport (20 atoms, 7 bands, 232 irreducible k-points): 9 s on 4 vCPUs (AMD EPYC).", "Together these used 38 vCPU-minutes."]}}